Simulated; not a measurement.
{"formula": "WMoTe4", "space_group": "P-6m2", "property": "refractive index and optical absorption", "method": {"name": "r²SCAN with spin–orbit coupling, by independent particles, with the shift that would give HSE06's gap without the coupling, and without excitons, local fields or phonons", "program": "dft", "known_error": "In our tests it missed 15 measured gaps of compounds of Tl, Pb or Bi by 0.4 eV on average, mostly too low, and eight refractive indices were 4% too high."}, "notes": ["Each transition is smeared by 0.1 eV, which limits how well an onset is placed.", "Local fields would lower the index and the absorption most for light polarised perpendicular to its layers. In our tests on four layered semiconductors, that index less the one within the layers was 0.2 to 0.6 too high, so a large birefringence may be half the real one, and a small one many times too small or of the wrong sign.", "The onsets share the error of HSE06's gap. In our tests on 150 semiconductors to which it gave 1 to 4 eV, HSE06 missed the measured gap by 0.3 eV on average, and was up to about 1 eV too narrow in ionic ones.", "The remaining notes are on the crystal's structure and ground state.", "Without spin–orbit coupling, a narrow gap in r²SCAN+rVV10 of a compound of Sb, Te, Hg or Tl can be too wide as well as too narrow.", "With spin–orbit coupling a gap in r²SCAN+rVV10 is usually too narrow, so it needn't be nearer the real one than the gap without."], "caution": "The crystal's structure or ground state is in some doubt; see the notes after the results.", "structure": {"cell": {"a": 3.54, "c": 14.195}, "sites": [["W", "1a", 0, 0, 0], ["Mo", "1d", "1/3", "2/3", 0.5], ["Te", "2g", 0, 0, 0.3736], ["Te", "2h", "1/3", "2/3", 0.1267]], "relaxed_in": "r²SCAN+rVV10", "starting_structure": "a calculated one from the Alexandria database"}, "values": {"refractive_index_at_long_wavelengths": 3.85, "electronic_permittivity": 14.8, "refractive_index_at_589_nm": 4.54, "refractive_index_at_589_nm_by_polarisation": {"across c": 4.85, "along c": 3.93}, "birefringence_at_long_wavelengths": 0.796, "birefringence_at_589_nm": 0.92, "abbe_number": null, "onset_of_direct_absorption_at_1_per_μm_eV": 1.18, "onset_above_band_gap_eV": 0.26, "onset_of_direct_absorption_at_10_per_μm_eV": 1.66, "direct_absorption_at_589_nm_per_μm": 29, "efficiency_of_an_ideal_solar_cell_0.5_μm_thick_by_direct_absorption_percent": 24.2}, "ground_state": {"method": "r²SCAN+rVV10", "program": "dft", "energy_above_hull_meV_per_atom": 15, "magnetic_order": "none"}, "notes_on_the_results": {"notes": ["Every transition is moved up by 0.30 eV, which without the coupling would make the least direct gap 1.28 eV, as in HSE06. The coupling narrows r²SCAN's least direct gap by 0.26 eV, to 0.72 eV, which the shift makes 1.02 eV. It narrows r²SCAN's band gap by 0.27 eV, and the same change turns the 1.20 eV in HSE06 into 0.93 eV.", "Some polarisation reaches 1 per μm at 1.17 eV, and at 1.64 eV all of them do, a spread of 0.47 eV. By axis, it is first reached at 1.17 eV across c and 1.64 eV along c.", "Up to 8 eV, the mean ε₂, smoothed by 0.1 eV, has peaks of 15 at 3.2 eV and 16 at 4.7 eV.", "Light of 589 nm lies above the direct gap, so the index there is the real part of a complex one, which we haven't tested and which can change fast with the wavelength. The mean index doesn't rise from 656 nm to 486, where it is 4.60 and 4.29, so it has no Abbe number.", "Sunlight (AM1.5G) offers 51.9 mA/cm² above the band gap of 0.93 eV, of which a film 500 nm thick on a mirror, with no reflection at its front, absorbs 41.6 by direct transitions. With only the radiative loss of a perfect absorber with that gap, a film's efficiency would be 24.2%.", "Without the coupling, by the same functional and shift, absorption would reach 1 per μm at 1.36 eV, which is 0.16 eV above its band gap of 1.20 eV; the spread between polarisations would be 0.47 eV; at 589 nm the absorption would be 28 per μm and the index 4.61; a film's efficiency would be 28.7%.", "The remaining notes are on the crystal's structure and ground state.", "Another structure of this formula, one from Alexandria in space group Cm, lies 7 meV per atom below the crystal."]}, "run_times": {"this_property": ["r²SCAN single point, 2 runs (6 atoms): 12 s (363 k-points) and 13 s (98 k-points) on 4 vCPUs (Intel Xeon).", "r²SCAN single point with band energies, 2 runs (6 atoms, 243 k-points): 16 s (bands at 14 k-points) and 25 s (bands at 91 k-points) on 4 vCPUs (Intel Xeon).", "HSE06 single point with band energies (6 atoms, 128 k-points, bands at 4 k-points): 21 s on 16 vCPUs (AMD EPYC).", "HSE06 single point (6 atoms, 128 k-points): 14 s on 16 vCPUs (AMD EPYC).", "r²SCAN+SOC single point with band energies (6 atoms, 128 k-points, with a search for the band edges over many further k-points): 8 s on 16 vCPUs (AMD EPYC).", "r²SCAN+SOC single point with independent-particle optics (6 atoms, 363 k-points, 23,232-point k-mesh for the optics, 170 bands): 13 min on 16 vCPUs (Intel Xeon).", "r²SCAN single point with independent-particle optics (6 atoms, 363 k-points, 23,232-point k-mesh for the optics, 85 bands): 77 s on 16 vCPUs (Intel Xeon).", "r²SCAN single point with independent-particle optics (6 atoms, 300 k-points, 85 bands, k·p interpolation between the k-points): 45 s on 4 vCPUs (Intel Xeon).", "Together these used 4.1 vCPU-hours."]}}